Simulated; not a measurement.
{"formula": "TlUF5", "space_group": "P2_1/c", "property": "magnetic ordering temperature, exchange couplings and magnons", "method": {"name": "r²SCAN+U (U = 1 eV on uranium) fit to collinear orders' energies, with a classical Monte Carlo", "program": "The DFT code and UppASD 6.0.2", "known_error": "Our tests had too few crystals with such spins to give its error."}, "notes": ["These values belong to the calculated collinear order, which may well not be the real one, and another order would have others.", "The couplings are from the energies of collinear orders, with the relaxed crystal held. 14 runs were made, in cells of up to 112 atoms. The k-meshes have 6 to 12 points.", "The Curie–Weiss temperature is much rougher than an ordering temperature, and can have the wrong sign where couplings compete.", "With the same couplings, quantum spins S would have mean-field and Curie–Weiss temperatures (S + 1)/S times as large as these classical ones.", "With a U the couplings and magnons may still be too strong. Classical spins order too low, which can hide that in the temperature.", "An element's sites are numbered as they come in the structure.", "The remaining notes are on the crystal's structure and ground state.", "A real form can lie above another if it is made at high pressure or temperature. DFT can also misrank two forms, as r²SCAN puts rutile above anatase, and hcp Co above bcc.", "The ground state's moments on uranium are the spins alone, without the orbital moments that spin–orbit coupling brings. The real moments on uranium, and their order, may be quite different, or they may vanish.", "In our tests on UO₂, CeO₂ and CeF₃, the gap in r²SCAN+U was about 1 to 3 eV too narrow (against the measured gaps in Chen and Kaltsoyannis, J. Phys. Chem. C 126, 11426, 2022; Lukens et al., Chemical Science, 2023; and Itoh et al., Journal of Luminescence, 2009).", "With spin–orbit coupling a gap in r²SCAN+U is usually too narrow, so it needn't be nearer the real one than the gap without.", "r²SCAN+U can choose the wrong magnetic order, or give one to a crystal that really has none."], "caution": "Some of these results are doubtful; see the notes after them.", "structure": {"cell": {"a": 8.162, "b": 13.892, "c": 8.251, "beta": 100.69}, "sites": [["Tl", "4e", 0.2155, 0.0151, 0.3114], ["Tl", "4e", 0.2816, 0.0139, 0.7868], ["U", "4e", 0.063, 0.7491, 0.5569], ["U", "4e", 0.495, 0.7494, 0.4217], ["F", "4e", 0.0442, 0.5959, 1.0233], ["F", "4e", 0.0285, 0.1077, 0.897], ["F", "4e", 0.0264, 0.1941, 0.2112], ["F", "4e", 0.2169, 0.6908, 0.8281], ["F", "4e", 0.2201, 0.2247, 0.5111], ["F", "4e", 0.2821, 0.6498, 0.4962], ["F", "4e", 0.3436, 0.6875, 0.1543], ["F", "4e", 0.4056, 0.2033, 0.8084], ["F", "4e", 0.4174, 0.103, 0.1045], ["F", "4e", 0.4842, 0.0951, 0.5576]], "relaxed_in": "r²SCAN+U (U = 1 eV on uranium)", "starting_structure": "a measured one from the Crystallography Open Database"}, "values": {"curie_temperature_K": null}, "ground_state": {"method": "r²SCAN+U", "program": "dft", "energy_above_hull_meV_per_atom": 7, "magnetic_order": "ferromagnetic", "kind_of_order_is_decided_in_this_method": false}, "notes_on_the_results": {"notes": ["Because of the f moments of U, none of the figures below is given as a value.", "They are fitted to E = −Σ J e·e over pairs of unit vectors, so a positive J favours parallel spins. There are 8 couplings, out to 7.0 Å, which take in those of longer bonds. Of the couplings, 1 is too small to tell from none, and taken as none. The fit has no separate term for 2 bonds within that reach, the shortest at 6.84 Å, so their couplings are either missing or taken in by others. The fit misses the energies by 0.00 meV per spin, where those energies span 0.58 meV per spin. The spins are U1 2.0 and U2 2.0 μB, by the orders' net moments. Spin–orbit coupling is left out, and the functional describes the f moments of U badly, so what follows may be far from the truth. One of the orders lies 0.15 meV per spin below the calculated order.", "The chief couplings in meV, each with the first atom's number of such neighbours: U1–U2 −0.30 (1 at 3.89 Å), +0.16 (1 at 4.19 Å), +0.08 (1 at 4.56 Å), +0.01 (1 at 6.32 Å); U1–U1 +0.12 (2 at 4.13 Å), −0.01 (1 at 7.03 Å); U2–U2 +0.07 (2 at 4.13 Å).", "All of one atom's couplings add up to: U1 +0.19, U2 +0.09 meV.", "Cooled in UppASD, the model ends in a spiral or canted state, 0.16 meV per spin below this order. That gain is 69.4% of the cooled state's energy. In that state the U1–U2 pairs at 3.89 Å that are parallel in this order have a mean cosine of −0.86, and the U1–U2 pairs at 4.19 Å that are parallel in this order have a mean cosine of −0.13.", "In a classical Monte Carlo (UppASD) the cooled state orders at 0.44 K, against 1.8 K in mean field. That state isn't the collinear order that was calculated. In one direction its order has next to no stiffness, since its layers or chains are hardly coupled or since couplings cancel, and a lone layer or chain of such spins never quite orders. So the Monte Carlo's figure is only an estimate: the temperature at which the order spreads across the finite sample that was simulated, or across one of its layers. Whether and where the real crystal orders would depend on its anisotropy and on quantum fluctuations, which are left out. The Curie–Weiss temperature is +0.53 K for these classical spins.", "The remaining notes are on the crystal's structure and ground state.", "The crystal lies 7 meV per atom above another structure of this formula, in space group P2_1/c too but with its atoms arranged differently.", "The magnetic order is undecided, since the lowest states are too close to rank with confidence.", "The ground state's band edges weren't searched for again with spin–orbit coupling, so its gap with that may be too wide."]}, "run_times": {"this_property": ["r²SCAN+U single point, 14 runs (spin-polarised): from 2.5 min (56 atoms, 12 k-points) to 7.9 min (112 atoms, 8 k-points) on 16 vCPUs, summing to 64 min.", "UppASD, classical Heisenberg Monte Carlo temperature scan with the model's ground state (8 spins and 26 couplings per cell, supercells of some thousands of spins): 76 s on 16 vCPUs (AMD EPYC).", "Together these used 17 vCPU-hours."]}}